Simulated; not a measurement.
{"formula": "Y6RuZn5", "space_group": "Cmmm", "property": "orbital make-up of the electronic states", "method": {"name": "r²SCAN, with Löwdin's projections of the states", "program": "our DFT code", "known_error": "In our tests on 61 crystals, our DFT code and VASP agreed within 0.05 eV on a centre and 1 point on a share nine times in ten, but another choice of orbitals often changes a share by 10 to 60% of itself, and typically moves a centre by 0.1 eV, or by 0.3 for an early metal's d and 0.7 for a metal's p."}, "notes": ["Our DFT code projects the states on free atoms' orbitals, made orthogonal by Löwdin's method, and our own script averages over energy, so counts and shares are approximate.", "A shell's centre is the mean energy of the middle 80% of its filled states, over all its element's atoms, and its marks are the means around their 10% and 90% points. Its count includes its share of the bonds, so a formally empty shell has one too.", "In our tests against measurement (in arXiv:1505.05245 and arXiv:2007.11150), r²SCAN put the d states of Zn and Cd 1.6 to 3.2 eV too high.", "Energies are from the Fermi level, and states are counted down to −12 eV, or −17 for Y 4d and Zn 3d. A shell may have gaps between its marks, so its centre is a mean and needn't be a level. Weight in a distant band can pull a mark far out, and the centre too.", "Densities of states are of both spins, and are converged to about 5%, except beside narrow peaks and in dips. Those at the Fermi level are averaged over about 0.1 eV, so beside a steep edge they take in its tail.", "The rest of the states lies in shells that aren't named, such as most elements' outer s, or in no orbital, as between the atoms. Most metals' empty p shells aren't projected on, so their neighbours' counts and shares take in part of that weight.", "The d shell of Y is wide enough to take in part of the neighbours' states, so its weight in the filled states and at the Fermi level can be too high."], "values": {"filled_shells": {"Y 4d": {"electrons_per_atom": 2.4, "centre_eV": -1.78, "lower_mark_eV": -4.6, "upper_mark_eV": -0.3}, "Ru 4d": {"electrons_per_atom": 7.6, "centre_eV": -1.78, "lower_mark_eV": -2.4, "upper_mark_eV": -1.0}, "Zn 3d": {"electrons_per_atom": 9.9, "centre_eV": -7.22, "lower_mark_eV": -7.3, "upper_mark_eV": -7.1}}, "states_at_the_fermi_level_per_eV_per_atom": 0.59, "mean_states_per_eV_per_atom_in_ranges_from_the_fermi_level": {"−1.5 to 0 eV": 0.7, "−0.3 to 0 eV": 0.61, "0 to 0.3 eV": 0.61, "0 to 1.5 eV": 0.57}, "shares_at_the_fermi_level_percent": {"Y 4d": 66, "Ru 4d": 4, "Zn 3d": 1, "the rest": 30}, "states_at_the_fermi_level_per_eV_per_atom_of_its_element": {"Y 4d": 0.78, "Ru 4d": 0.25, "Zn 3d": 0.013}}, "structure": {"cell": {"a": 4.984, "b": 14.928, "c": 7.103}, "sites": [["Y", "4k", 0, 0, 0.2404], ["Y", "8n", 0, 0.3384, 0.2441], ["Ru", "2b", 0.5, 0, 0], ["Zn", "2c", 0.5, 0, 0.5], ["Zn", "4i", 0, 0.1707, 0], ["Zn", "4j", 0, 0.1676, 0.5]], "relaxed_in": "r²SCAN", "starting_structure": "a calculated one from the Alexandria database"}, "ground_state": {"method": "r²SCAN", "program": "our DFT code", "energy_above_hull_meV_per_atom": 0, "magnetic_order": "none"}, "notes_on_the_results": {"notes": ["Within 1.5 eV of the Fermi level the density of states, per eV and atom and averaged over about 0.1 eV, is highest (1.32) at the upper end of that range. Within 1.5 eV of the Fermi level it is lowest (0.29) at +1.05 eV."]}, "run_times": {"this_property": ["Our DFT code, r²SCAN single point with density of states (12 atoms, 320 k-points, 1,960-point k-mesh for the density of states): 47 s on 16 vCPUs (AMD EPYC)."]}}